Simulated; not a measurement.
{"property": "core-level binding energies and their shifts (XPS)", "surface": "α-cristobalite SiO₂(101) with 4.9 single silanols per nm²", "species": "What this step leaves on the surface.", "step": "Co-reactant's ligand exchange, on α-cristobalite SiO₂(101) with 4.9 single silanols per nm²: first Si(nPr)(OMe)₃ binds at O–H and loses OMe as MeOH; and in this step H₂O replaces the grafted group's OMe with OH, releasing MeOH", "equation": "O–Si(nPr)(OMe)₂* + H₂O → O–Si(nPr)(OH)(OMe)* + MeOH", "notation": "A star marks what is bound to the surface. The atoms before a grafted atom count the surface's hydrogens that its ligands have taken, and it may be bonded to more. nPr is propyl and OMe is methoxo.", "molecules": ["Si(nPr)(OMe)₃, trimethoxy(propyl)silane", "H₂O, water", "MeOH, methanol"], "structure_from": "r²SCAN+rVV10 in our DFT code relaxed it, after a search with a learned potential. In that functional the step's energy is -0.04 eV, where a negative one is downhill. That doesn't show that the step occurs, and the product may have lower forms.", "series": ["Core levels after a step on several surfaces: first Si(nPr)(OMe)₃ binds at X–H and loses OMe as MeOH; and in this step H₂O replaces the grafted group's OMe with OH, releasing MeOH, changing the surface", "Core levels after a step on α-cristobalite SiO₂(101) with 4.9 single silanols per nm²: first Si(nPr)L₃ binds at O–H and loses L as HL; and in this step H₂O replaces the grafted group's L with OH, releasing HL, changing the ligand L", "Core levels after a step on α-cristobalite SiO₂(101) with 4.9 single silanols per nm²: first a precursor of Si binds at O–H and loses OMe as MeOH; and in this step H₂O replaces the grafted group's OMe with OH, releasing MeOH, changing the rest of the precursor", "Core levels after a step on α-cristobalite SiO₂(101) with 4.9 single silanols per nm²: first Si(nPr)(OMe)₃ binds at O–H and loses OMe as MeOH; and in this step H₂O replaces the grafted group's L with OH, releasing HL, changing which ligand L reacts"], "slab": "The slab was cut from the bulk crystal, with two sheets of tetrahedra. Its lowest layers are held at the bulk's places, and their cut bonds are capped with H. Its top was annealed with the learned potential PET-MAD-S 1.6, and r²SCAN+rVV10 then chose among several forms. Here its cell has 66 O, 33 Si, 26 H and 4 C in all, on 1.63 nm², which makes 0.61 of the added species per nm².", "definition": "A binding energy is the energy that takes one electron out of that atom's core shell, with the other electrons relaxed and the nuclei held, as in the main line of an X-ray photoelectron spectrum (XPS). It counts from the clean face's vacuum level, with the substrate's own lines held where they are on the clean face, as spectra are aligned in practice. A measured spectrum counts from the sample's Fermi level, and so lies several eV lower, so it's the distances between the lines here, the substrate's included, that compare with one. A shift is this line less the other, so that a positive one is a higher binding energy. Its initial-state part is the change in the depth of the shell's Kohn–Sham level without a hole, and its final-state part is the rest, which is negative where the hole is better screened. Satellites, multiplets and vibrations are left out.", "method": "Plane-wave PAW DFT in VASP 6.6.1, in r²SCAN, HSE06 and PBEsol, all on that one structure, with a cutoff of 450 eV, real-space projectors, Gaussian smearing of 0.05 eV, the Γ point, and the Coulomb kernel cut off across the vacuum. The PAW files are O, Si_GW, H and C. Each energy is the difference of two self-consistent total energies, with and without the hole (ΔSCF). The hole is spherical and has no spin, and the rest of the core is frozen. The runs have no spin. The electron leaves the slab. Our own classical correction turns the thin slab, with a hole in every cell, into a thick solid with one hole. It treats the hole as a charge in a layered dielectric (after Komsa and Pasquarello, Phys. Rev. Lett. 110, 095505, 2013), whose permittivity is the slab's own answer to a field in r²SCAN. With a hole the bands' fillings are held, with few or no empty bands, so VASP's warnings of too few bands and of their order are expected. The energy is minimised until a step gains under 3 meV, or for at most 16 steps (twice, if those still gain over 30), in PBEsol from the ground state's orbitals, and then in each other functional from the last one's. That aims at the state which grows out of the ground state, though where the hole pulls an empty level down, electrons can drift into it. Charges are Bader's, from critic2, and count the hole's own. They're only a rough guide to a shift, since a hole makes its atom's basin swell, and the border between two atoms of one element moves easily. So a species' gain of Bader electrons overstates what the hole draws from the slab, most of all where its atom is bonded to the surface. A bond here is a distance within about 0.4 Å of the sum of two covalent radii. For H that is 0.3 Å, so a line's fragment may be named without an H that bridges to the surface.", "scale": "The calculation gives only differences, so each functional is made to match one measured line of each element, which no shift depends on: Si 2p3/2 at 107.1 eV in SiH4 gas (our estimate from the 107.3 eV that Ozaki et al., 2016 give for Si 2p, which we take for the doublet's centre); O 1s at 539.9 eV in H2O gas (as given by Ozaki et al., 2016); C 1s at 290.84 eV in CH4 gas (as given by Wang and Chong, 2025).", "known_errors": "Our lab check was on OH, water and small molecules on oxides, half of them on TiO₂. r²SCAN missed 14 measured shifts between two lines of one element in one sample by 0.30 eV on average, or 11% of their mean size (HSE06 by 0.31 eV and PBEsol by 0.29 eV), and by 1.1 at most, and had the right sign in 14 of the 14 of 0.2 eV or more. It missed 4 distances between lines of unlike elements by 0.34 eV on average, or 0.16% (HSE06 by 0.26 eV and PBEsol by 0.53 eV), and by 0.5 at most. That met our own marks. It had no case like this one, with such a species on this sort of substrate, so these values' errors may be larger. On the molecules by which we chose the PAW files, r²SCAN's shifts differed on average from those of all-electron PySCF, whose whole core relaxes, by 0.18 eV for Si (7%; 6 molecules; 0.11 eV in the final-state part alone), 0.03 eV for O (2%; 8 molecules; 0.05 eV in the final-state part alone) and 0.05 eV for C (1%; 10 molecules; 0.03 eV in the final-state part alone). In tests on a few insulators and semiconductors, a line moved by 0.03 eV on average and 0.16 at most with the holes twice as far apart, at the same coverage (21 holes, in PBEsol); by 0.03 eV on average and 0.10 at most with a thicker slab (9 holes, in PBEsol); by 0.01 eV on average and 0.08 at most with a finer k-mesh (15 holes, in PBEsol); by 0.03 eV on average and 0.13 at most with a cutoff of 600 eV and exact projectors (9 holes, in r²SCAN). Between our thin slabs of one compound, the distance of the substrate's own lines from each other varies by up to about 0.4 eV (0.7 in SrTiO₃). No shift of a surface species from a free molecule was checked against measurements, and such a one also has the error of the face's vacuum level. The lines are for this coverage, and include the field of the species in the other cells. In three PBEsol tests outside metals, a quarter of the coverage moved a line by 0.14 to 0.37 eV, or 14 to 27% of the species' change to the vacuum level. A line also depends on its structure: bonds 0.02 Å shorter moved one molecule's Hf 4f by 0.22 eV.", "substrate": {"about": "Its own lines are of a hole on one atom near the clean slab's middle, which is only 4 Å under its outermost atoms, moved by their initial-state shifts to the mean of that element's atoms there.", "binding_energy_eV": {"Si 2p3/2": {"r²SCAN": 108.64, "HSE06": 108.69, "PBEsol": 108.4}, "O 1s": {"r²SCAN": 537.97, "HSE06": 537.95, "PBEsol": 537.94}}, "electronic_permittivity_in_the_slab's_middle_in_r²SCAN": 2.2, "change_of_the_vacuum_level_from_the_clean_face's_in_r²SCAN_eV": -0.28}, "lines": [{"line": "Si 2p3/2", "atom": "Si1", "which_is": "Si in C4H11O2Si, bonded to 2 O and C, and to O of the surface", "atoms_like_it_with_itself": 1, "bond_lengths_ang": {"O": [1.64, 1.64], "C": [1.85], "surface O": [1.63]}, "height_over_the_clean_face's_outermost_heavy_atom_ang": 1.1, "binding_energy_eV": {"r²SCAN": 107.78, "HSE06": 107.82, "PBEsol": 107.63}, "shifts": [{"from": "the substrate's own line", "eV": {"r²SCAN": -0.86, "HSE06": -0.87, "PBEsol": -0.78}, "initial-state_part_in_r²SCAN_eV": -0.8, "final-state_part_in_r²SCAN_eV": -0.06}, {"from": "free Si(nPr)(OMe)3's Si bonded to 3 O and C", "eV": {"r²SCAN": 0.65, "HSE06": 0.65, "PBEsol": 0.6}, "initial-state_part_in_r²SCAN_eV": 1.2, "final-state_part_in_r²SCAN_eV": -0.55}], "in_r²SCAN": {"bader_charge_without_and_with_the_hole_e": [3.09, 2.93], "species'_gain_of_bader_electrons_with_the_hole": 0.22, "correction_for_the_hole's_images_already_included_eV": 2.18}}, {"line": "O 1s", "atom": "O2", "which_is": "O in C4H11O2Si, bonded to H and Si", "atoms_like_it_with_itself": 1, "bond_lengths_ang": {"H": [0.97], "Si": [1.64]}, "hydrogen_bonds": ["accepted from O, 1.81 Å from the H", "donated to O, 2.04 Å from the H"], "height_over_the_clean_face's_outermost_heavy_atom_ang": 1.3, "binding_energy_eV": {"r²SCAN": 538.33, "HSE06": 538.31, "PBEsol": 538.31}, "shifts": [{"from": "the substrate's own line", "eV": {"r²SCAN": 0.35, "HSE06": 0.36, "PBEsol": 0.37}, "initial-state_part_in_r²SCAN_eV": -0.02, "final-state_part_in_r²SCAN_eV": 0.37}, {"from": "free H2O's O bonded to 2 H", "eV": {"r²SCAN": -1.57, "HSE06": -1.59, "PBEsol": -1.59}, "initial-state_part_in_r²SCAN_eV": 0.57, "final-state_part_in_r²SCAN_eV": -2.14}], "in_r²SCAN": {"bader_charge_without_and_with_the_hole_e": [-1.48, -0.9], "species'_gain_of_bader_electrons_with_the_hole": 0.13, "correction_for_the_hole's_images_already_included_eV": 2.16}}, {"line": "C 1s", "atom": "C3", "which_is": "C in C4H11O2Si, bonded to 3 H and O", "atoms_like_it_with_itself": 1, "bond_lengths_ang": {"H": [1.09, 1.09, 1.09], "O": [1.43]}, "height_over_the_clean_face's_outermost_heavy_atom_ang": 1.6, "binding_energy_eV": {"r²SCAN": 292.08, "HSE06": 292.11, "PBEsol": 291.98}, "shifts": [{"from": "free Si(nPr)(OMe)3's C bonded to 3 H and O (the mean of 3 such atoms, at 292.16 eV in r²SCAN, which lie from 292.09 to 292.29)", "eV": {"r²SCAN": -0.08, "HSE06": -0.08, "PBEsol": -0.12}, "initial-state_part_in_r²SCAN_eV": 0.6, "final-state_part_in_r²SCAN_eV": -0.68}], "in_r²SCAN": {"bader_charge_without_and_with_the_hole_e": [0.53, -0.55], "species'_gain_of_bader_electrons_with_the_hole": 0.08, "correction_for_the_hole's_images_already_included_eV": 2.21}}, {"line": "O 1s", "atom": "O4", "which_is": "O in C4H11O2Si, bonded to C and Si", "atoms_like_it_with_itself": 1, "bond_lengths_ang": {"C": [1.43], "Si": [1.64]}, "hydrogen_bonds": ["accepted from O, 1.94 Å from the H"], "height_over_the_clean_face's_outermost_heavy_atom_ang": 1.4, "binding_energy_eV": {"r²SCAN": 538.1, "HSE06": 538.08, "PBEsol": 538.17}, "shifts": [{"from": "the substrate's own line", "eV": {"r²SCAN": 0.13, "HSE06": 0.13, "PBEsol": 0.22}, "initial-state_part_in_r²SCAN_eV": 0.08, "final-state_part_in_r²SCAN_eV": 0.05}, {"from": "free Si(nPr)(OMe)3's O bonded to C and Si", "eV": {"r²SCAN": 0.31, "HSE06": 0.32, "PBEsol": 0.28}, "initial-state_part_in_r²SCAN_eV": 1.05, "final-state_part_in_r²SCAN_eV": -0.74}], "in_r²SCAN": {"bader_charge_without_and_with_the_hole_e": [-1.39, -0.79], "species'_gain_of_bader_electrons_with_the_hole": 0.11, "correction_for_the_hole's_images_already_included_eV": 2.19}}, {"line": "C 1s", "atom": "C5", "which_is": "C in C4H11O2Si, bonded to 2 H, C and Si", "atoms_like_it_with_itself": 1, "bond_lengths_ang": {"H": [1.1, 1.1], "C": [1.54], "Si": [1.85]}, "height_over_the_clean_face's_outermost_heavy_atom_ang": 2.3, "binding_energy_eV": {"r²SCAN": 290.0, "HSE06": 290.06, "PBEsol": 290.08}, "shifts": [{"from": "free Si(nPr)(OMe)3's C bonded to 2 H, C and Si", "eV": {"r²SCAN": 0.22, "HSE06": 0.23, "PBEsol": 0.18}, "initial-state_part_in_r²SCAN_eV": 0.74, "final-state_part_in_r²SCAN_eV": -0.52}], "in_r²SCAN": {"bader_charge_without_and_with_the_hole_e": [-0.69, -1.38], "species'_gain_of_bader_electrons_with_the_hole": 0.09, "correction_for_the_hole's_images_already_included_eV": 2.27}}, {"line": "C 1s", "atom": "C6", "which_is": "C in C4H11O2Si, bonded to 3 H and C", "atoms_like_it_with_itself": 1, "bond_lengths_ang": {"H": [1.09, 1.09, 1.09], "C": [1.52]}, "height_over_the_clean_face's_outermost_heavy_atom_ang": 1.4, "binding_energy_eV": {"r²SCAN": 290.08, "HSE06": 290.09, "PBEsol": 290.05}, "shifts": [{"from": "free Si(nPr)(OMe)3's C bonded to 3 H and C", "eV": {"r²SCAN": -0.34, "HSE06": -0.34, "PBEsol": -0.41}, "initial-state_part_in_r²SCAN_eV": 0.37, "final-state_part_in_r²SCAN_eV": -0.71}], "in_r²SCAN": {"bader_charge_without_and_with_the_hole_e": [0.04, -1.1], "species'_gain_of_bader_electrons_with_the_hole": 0.05, "correction_for_the_hole's_images_already_included_eV": 2.21}}, {"line": "C 1s", "atom": "C7", "which_is": "C in C4H11O2Si, bonded to 2 H and 2 C", "atoms_like_it_with_itself": 1, "bond_lengths_ang": {"H": [1.09, 1.09], "C": [1.52, 1.54]}, "height_over_the_clean_face's_outermost_heavy_atom_ang": 1.8, "binding_energy_eV": {"r²SCAN": 290.39, "HSE06": 290.42, "PBEsol": 290.4}, "shifts": [{"from": "free Si(nPr)(OMe)3's C bonded to 2 H and 2 C", "eV": {"r²SCAN": -0.18, "HSE06": -0.18, "PBEsol": -0.23}, "initial-state_part_in_r²SCAN_eV": 0.4, "final-state_part_in_r²SCAN_eV": -0.58}], "in_r²SCAN": {"bader_charge_without_and_with_the_hole_e": [0.13, -1.03], "species'_gain_of_bader_electrons_with_the_hole": 0.06, "correction_for_the_hole's_images_already_included_eV": 2.24}}, {"line": "O 1s", "atom": "O8", "which_is": "surface O bonded to Si, and to Si of the species", "atoms_like_it_with_itself": 1, "bond_lengths_ang": {"Si": [1.61], "species Si": [1.63]}, "height_over_the_clean_face's_outermost_heavy_atom_ang": -0.4, "binding_energy_eV": {"r²SCAN": 537.78, "HSE06": 537.73, "PBEsol": 537.75}, "shifts": [{"from": "the substrate's own line", "eV": {"r²SCAN": -0.2, "HSE06": -0.22, "PBEsol": -0.19}, "initial-state_part_in_r²SCAN_eV": -0.12, "final-state_part_in_r²SCAN_eV": -0.08}], "in_r²SCAN": {"bader_charge_without_and_with_the_hole_e": [-1.64, -0.92], "correction_for_the_hole's_images_already_included_eV": 2.07}}], "agreement_of_the_functionals": {"shifts_whose_sign_they_agree_on": 10, "shifts_whose_sign_they_disagree_on": 0, "other_shifts_within_0.1_eV_of_zero_in_one_or_more": 1, "their_mean_span": "0.05 eV, or 12% of the shifts' mean size"}, "clean_face's_top_atoms'_binding_energies_in_r²SCAN_eV": ["O bonded to H and Si, 0.3 Å deep: 538.52", "Si bonded to 4 O, 1.4 Å deep: 108.74", "O bonded to 2 Si, 1.3 Å deep: 538.13", "Si bonded to 4 O, 1.8 Å deep: 108.64", "O bonded to 2 Si, 1.9 Å deep: 538.04", "Si bonded to 4 O, 2.3 Å deep: 108.73", "O bonded to 2 Si, 2.9 Å deep: 537.98", "Si bonded to 4 O, 2.9 Å deep: 108.63"], "structure": {"about": "In Å, with z along the outward normal. The atoms with lines are numbered, and the rest of the species and the slab's nearest atoms follow.", "cell_ang": [[12.857, 0.0, 0.0], [-2.052, 12.692, 0.0], [0.0, 0.0, 22.0]], "atoms": ["Si1 0.00 0.00 0.00", "O2 0.76 1.45 0.15", "C3 0.95 -2.50 0.48", "O4 1.18 -1.12 0.22", "C5 -1.43 -0.07 1.18", "C6 -2.63 -2.16 0.28", "C7 -2.73 -0.67 0.62", "O8 -0.57 -0.12 -1.52", "H -3.59 -2.54 -0.06", "H -1.90 -2.34 -0.52", "H -2.32 -2.74 1.15", "H -3.04 -0.12 -0.27", "H -3.53 -0.53 1.36", "H -1.60 0.96 1.50", "H -1.12 -0.61 2.08", "H 0.29 -2.62 1.35", "H 0.50 -3.00 -0.38", "H 1.91 -2.97 0.69", "H 1.70 1.42 -0.10", "Si -0.57 -0.78 -2.98", "H -0.15 2.81 -0.63", "H 2.72 -0.42 -0.75", "O 3.22 0.38 -0.97", "O 0.05 0.29 -4.03", "O 3.42 -3.28 -1.44", "O -2.07 -1.22 -3.39", "O 0.31 -2.14 -3.00", "O -0.76 3.43 -1.06", "O -6.13 -3.07 -1.13", "O 2.00 1.71 -2.89", "O -4.54 -1.35 -2.47", "O -0.83 -4.50 -2.47", "H -5.91 -4.01 -1.08", "Si 3.36 0.92 -2.49", "O -3.37 0.99 -3.04", "H 4.32 -3.15 -1.13", "Si 0.21 -3.70 -3.41", "Si -3.53 -0.56 -3.46", "H -3.00 3.06 -1.14", "O 1.69 -4.30 -3.18", "Si -5.82 -2.33 -2.55", "Si 0.83 1.71 -4.00", "O -3.91 3.07 -1.45"]}, "run_times": ["the ground state of a slab in VASP, in PBEsol and then r²SCAN and then HSE06, with its answer to a field (129 atoms): 1,255 s on 16 vCPUs (AMD EPYC).", "a core hole of a slab in VASP, in PBEsol and then r²SCAN and then HSE06, 8 runs (129 atoms): 566 to 924 s each on 16 vCPUs (AMD EPYC, Intel Xeon)."]}